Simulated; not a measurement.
{"formula": "Tl2U2HfSe6", "space_group": "C2/m", "property": "band gap", "method": {"name": "HSE06, without phonons or spin–orbit coupling", "program": "dft", "known_error": "We have no test on such magnets, and in our tests on four magnetic dioxides of actinides HSE06 missed the measured gap by 0.3 eV on average."}, "notes": ["The least direct gap is taken within one spin.", "Spin–orbit coupling, which is left out, may narrow or close this gap.", "In our tests on 202 insulators with thallium, it took 0.15 eV off the gap in the median, and up to 1.0.", "HSE06 with spin–orbit coupling isn't set up here for magnets.", "Coordinates of k are in the reciprocal axes of the conventional cell.", "The remaining notes are on the crystal's structure and ground state.", "A partly filled 5f shell has several states in r²SCAN, and a calculation can end in one that is up to 0.1 eV per atom above the lowest, with another gap and another ranking of the magnetic orders.", "The ground state's moments on uranium are the spins alone, without the orbital moments that spin–orbit coupling brings. The real moments on uranium, and their order, may be quite different, or they may vanish.", "r²SCAN puts the filled 5f levels of uranium too high and the empty ones too low, so the real gap may be much wider than r²SCAN's.", "r²SCAN+rVV10 can choose the wrong magnetic order, or give one to a crystal that really has none."], "caution": "The crystal's structure or ground state is in some doubt; see the notes after the results.", "values": {"band_gap_eV": 0.68, "gap_type": "indirect", "valence_top_at": "Γ", "conduction_bottom_at": "zone-boundary point k = (0, 1, 0)", "least_direct_gap_eV": 0.83, "least_direct_gap_at": "zone-boundary point k = (0, 1, 0)", "band_gap_with_spin_orbit_eV": null}, "structure": {"cell": {"a": 7.105, "b": 12.203, "c": 8.078, "beta": 107.58}, "sites": [["Tl", "4g", 0, 0.1723, 0], ["U", "4h", 0, 0.3332, 0.5], ["Hf", "2c", 0, 0, 0.5], ["Se", "4i", 0.237, 0, 0.2928], ["Se", "8j", 0.2273, 0.1543, 0.7056]], "relaxed_in": "r²SCAN+rVV10", "starting_structure": "a calculated one from the Alexandria database"}, "ground_state": {"method": "r²SCAN+rVV10", "program": "dft", "energy_above_hull_meV_per_atom": 44, "band_gap_eV": 0.11, "band_gap_with_spin_orbit_eV": 0.0, "magnetic_order": "ferromagnetic", "kind_of_order_is_decided_in_this_method": false}, "notes_on_the_results": {"notes": ["Both edges belong to the majority spin.", "The remaining notes are on the crystal's structure and ground state.", "The magnetic order is undecided, since an order that lay near or below parallel spins in rougher runs has no final run on this structure."]}, "run_times": {"this_property": ["HSE06 single point with band energies, 3 runs (11 atoms, 3×3×3 k-mesh, bands at 8 k-points, spin-polarised): 13 to 23 min each on 16 vCPUs, summing to 53 min.", "PBEsol+U single point, 2 runs (11 atoms, 8 k-points, spin-polarised): 11 s to 2.9 min each on 4 vCPUs (AMD EPYC).", "PBEsol+U search for the lowest filling of the orbitals (11 atoms, 8 k-points, spin-polarised, light settings): 93 s on 4 vCPUs (AMD EPYC).", "Together these used 14 vCPU-hours."]}}